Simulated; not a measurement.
{"formula": "BeSe", "space_group": "P6_3mc", "property": "lattice thermal conductivity", "of": {"temperature_K": 300}, "method": {"name": "the phonons' Boltzmann equation with three-phonon, four-phonon and isotope scattering, and wave-like tunnelling between branches, on forces from r²SCAN", "program": "The DFT code, phono3py 4.13 and FourPhonon 1.3, with our own scripts for the force constants", "known_error": "In our test of r²SCAN near 300 K on 44 crystals that are bonded in three dimensions, it lay typically 13% above single crystals' measured values and 50% above polycrystals', and one in ten was off by a factor of 2."}, "notes": ["The conductivity is a mean over directions, for the perfect lattice as it is at 0 K, whether or not that survives to this temperature.", "The force constants were fitted to the forces in 108 randomly displaced supercells, with Born charges found by perturbation theory with r²SCAN.", "The strongest bonds set the cubic forces' share, which says little of a loosely held atom.", "The carriers' medians are weighted by the heat that each mode carries, and that of the free path needn't be the product of the other two. These medians follow whichever modes still carry the heat, so more scattering can raise them.", "Branches are counted from the lowest at each wavevector.", "The phonons' mesh has 3,971 wavevectors, and a listed mode's share of the heat is that of all its equivalent wavevectors together. The modes nearest Γ also stand for the longer waves that the mesh misses, so their shares, and those of the lowest frequencies, depend on the mesh.", "The grains' walls are taken to scatter every phonon.", "Wavevectors q are in the reciprocal axes of the conventional cell.", "The remaining notes are on the crystal's structure and ground state.", "The gap in r²SCAN is typically 20 to 30% too narrow, by our tests."], "structure": {"cell": {"a": 3.64, "c": 6.004}, "sites": [["Be", "2b", "1/3", "2/3", 0], ["Se", "2b", "1/3", "2/3", 0.3738]], "relaxed_in": "r²SCAN", "starting_structure": "a calculated one from the Alexandria database"}, "values": {"conductivity_W_per_m_K": 81, "conductivity_by_axis_W_per_m_K": {"a": 82, "b": 82, "c": 80}, "isotopically_pure_conductivity_W_per_m_K": 190, "conductivity_in_100_nm_grains_W_per_m_K": 32, "frequency_below_which_heat_is_carried_in_100_nm_grains_cm-1": {"50%": 134, "90%": 183}, "percent_of_heat_by_the_lowest_three_branches_in_100_nm_grains": 57, "lattice_thermal_diffusivity_mm2_per_s": 42, "isochoric_heat_capacity_MJ_per_m3_K": 1.91, "heat_carriers": {"median_free_path_nm": 120, "median_speed_km_per_s": 3.1, "median_lifetime_ps": 36, "percent_of_heat_capacity_that_carries_half_the_heat": 5.5}, "frequency_below_which_heat_is_carried_cm-1": {"50%": 110, "90%": 172}, "percent_of_heat_by_frequency_cm-1": {"0 to 20": 2, "20 to 40": 12, "40 to 60": 14, "60 to 80": 9, "80 to 100": 9, "100 to 120": 11, "120 to 140": 14, "140 to 160": 15, "160 to 180": 9, "180 to 200": 4, "over 200": 2}, "percent_of_heat_by_branch": {"1": 22, "2": 24, "3": 23, "4": 16, "5": 12, "6": 3, "7 to 12": 1}, "modes_that_carry_the_most_heat": [{"branch": 3, "at": "q = (1/19, 0, 1/11)", "equivalent_wavevectors": 12, "frequency_cm-1": 44, "speed_km_per_s": 5.8, "lifetime_ps": 310, "percent_of_heat": 3.6}, {"branch": 3, "at": "q = (1/19, 0, 0)", "equivalent_wavevectors": 6, "frequency_cm-1": 34, "speed_km_per_s": 6.0, "lifetime_ps": 460, "percent_of_heat": 3.4}, {"branch": 2, "at": "q = (1/19, 0, 1/11)", "equivalent_wavevectors": 12, "frequency_cm-1": 30, "speed_km_per_s": 4.0, "lifetime_ps": 320, "percent_of_heat": 1.8}, {"branch": 1, "at": "q = (1/19, 0, 1/11)", "equivalent_wavevectors": 12, "frequency_cm-1": 26, "speed_km_per_s": 3.4, "lifetime_ps": 300, "percent_of_heat": 1.3}, {"branch": 1, "at": "q = (1/19, 0, 0)", "equivalent_wavevectors": 6, "frequency_cm-1": 19, "speed_km_per_s": 3.3, "lifetime_ps": 530, "percent_of_heat": 1.2}, {"branch": 2, "at": "q = (1/19, 0, 0)", "equivalent_wavevectors": 6, "frequency_cm-1": 20, "speed_km_per_s": 3.6, "lifetime_ps": 470, "percent_of_heat": 1.2}, {"branch": 2, "at": "q = (1/19, 1/19, 1/11)", "equivalent_wavevectors": 12, "frequency_cm-1": 40, "speed_km_per_s": 3.8, "lifetime_ps": 240, "percent_of_heat": 1.0}, {"branch": 3, "at": "q = (1/19, 1/19, 1/11)", "equivalent_wavevectors": 12, "frequency_cm-1": 63, "speed_km_per_s": 5.5, "lifetime_ps": 110, "percent_of_heat": 1.0}], "heat_capacity_weighted_anharmonic_linewidth_percent_of_frequency": 0.21, "cubic_forces_at_classical_thermal_displacements_percent_of_harmonic": 16, "four_phonon_percent_of_heat_carrying_phonons_scattering": 7, "tunnelling_percent_of_conductivity": 0}, "ground_state": {"method": "r²SCAN", "program": "dft", "energy_above_hull_meV_per_atom": 7, "magnetic_order": "none"}, "notes_on_the_results": {"notes": ["The conductivity would be 10% higher without four-phonon scattering, and 8% lower in the relaxation-time approximation.", "Our own correction for the longest sound waves, which phono3py's mesh samples poorly, gives 6% of the conductivity.", "By the fitted force constants, the lowest optical mode at Γ is 101 cm⁻¹, moving the atoms mostly perpendicular to c, with 92% of its kinetic energy on Se; and the lowest mode of the waves that double the cell, at A, is 77 cm⁻¹, moving the atoms mostly perpendicular to c, with 91% of its kinetic energy on Se. A mode can be low because its atoms are heavy, so these shares needn't show which atom is held most loosely.", "A separate calculation of its harmonic spectrum, by frozen waves, found no imaginary mode at its own wavevectors.", "The remaining notes are on the crystal's structure and ground state.", "The crystal lies 7 meV per atom above another structure of this formula, one from the Materials Project in space group F-43m."]}, "run_times": {"this_property": ["Drawing of randomly displaced supercells: 1 s on 4 vCPUs (AMD EPYC).", "r²SCAN single point, 102 runs: from 8 s (16 atoms, 3×3×3 k-mesh) to 28 s (28 atoms, 20 k-points) on 4 vCPUs (AMD EPYC), summing to 27 min.", "r²SCAN single point, 10 runs (32 atoms): from 6 s (18 k-points) to 17 s (36 k-points) on 16 vCPUs (AMD EPYC), summing to 1.9 min.", "r²SCAN DFPT permittivity and Born charges with their ground state (4 atoms, 196 k-points, further k-points of its own for the field's response): 13 s on 4 vCPUs (AMD EPYC).", "phono3py and FourPhonon, phonon Boltzmann transport with three-phonon scattering and randomly sampled four-phonon processes, after a fit of force constants to given forces (4 atoms, 3,971 three-phonon q-points): 3.1 min on 16 vCPUs (Intel Xeon).", "Together these used 3.2 vCPU-hours."]}}